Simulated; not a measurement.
{"formula": "BiInWO6", "space_group": "P-31c", "property": "spin–orbit splittings at the band edges", "method": {"name": "r²SCAN with spin–orbit coupling", "program": "dft", "known_error": "In our tests on 11 semiconductors with no atom heavier than tellurium, r²SCAN's split-off energies were typically 5% under the measured ones (in Carrier and Wei, arXiv:cond-mat/0403409), while its gaps are usually too narrow, and its spin splittings have had only one test against measurement (Sakano et al., arXiv:1205.3005)."}, "notes": ["The bands, and so the gap, were made self-consistent with spin–orbit coupling, with no atom moved.", "The crystal has an inversion, which with time reversal keeps every level twofold, so no band's spins are split.", "The remaining notes are on the crystal's structure and ground state.", "The gap in r²SCAN is typically 20 to 30% too narrow, by our tests.", "With spin–orbit coupling a gap in r²SCAN is usually too narrow, so it needn't be nearer the real one than the gap without."], "structure": {"cell": {"a": 5.405, "c": 9.709}, "sites": [["Bi", "2b", 0, 0, 0], ["In", "2c", "1/3", "2/3", 0.25], ["W", "2d", "2/3", "1/3", 0.25], ["O", "12i", 0.0318, 0.3796, 0.6382]], "relaxed_in": "r²SCAN", "starting_structure": "a calculated one from the Alexandria database"}, "values": {"r²SCAN_gap_without_the_coupling_eV": 1.77, "r²SCAN_gap_with_the_coupling_eV": 1.59, "valence_top_at": "Γ", "conduction_bottom_at": "M", "valence_spin_splitting_meV": 0, "valence_spin_splitting_coefficient_α_eV_Å": 0, "conduction_spin_splitting_meV": 0, "conduction_spin_splitting_coefficient_α_eV_Å": 0}, "ground_state": {"method": "r²SCAN", "program": "dft", "energy_above_hull_meV_per_atom": 86, "magnetic_order": "none"}, "notes_on_the_results": {"notes": ["Without the coupling, neither edge is a threefold level that lies clear of the other bands, so no split-off energy is given."]}, "run_times": {"this_property": ["r²SCAN+SOC single point with band energies (18 atoms, 48 k-points, with a search for the band edges over many further k-points): 16 s on 16 vCPUs (AMD EPYC)."]}}